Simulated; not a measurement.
{"formula": "Ag4RhF7", "space_group": "C2/m", "property": "relaxed structure and formation energy", "method": {"name": "r²SCAN", "program": "dft", "known_error": "On oxides and halides in our tests, it missed measured formation enthalpies by 0.07 eV per atom and volumes by 1% on average. Its competing phases and elements may have used any of our builds. Put on one zero, their energies agreed within 0.13 meV per atom in nine of ten, but about one magnetic run in fifty ended in another state."}, "notes": ["The hull is built from a list of measured and predicted phases of these elements, in the same method. Most of those were relaxed by a learned potential and then loosely by DFT, which in a few left the potential's cell as it was.", "In our tests the cohesive energies of 22 transition metals missed by 0.4 eV per atom on average, and a compound carries its elements' errors in proportion.", "A label such as Ag1 counts that element's sites, in the structure's order.", "The formation energy is relative to fcc Ag, fcc Rh and F₂ molecules.", "Our list of phases has no other structure of this formula, so none was compared.", "r²SCAN puts Cu's and Ag's filled d levels too high, so such a compound's gap is typically 1 to 2 eV too narrow, and can close."], "caution": "Some of these results are doubtful; see the notes after them.", "structure": {"cell": {"a": 15.772, "b": 3.999, "c": 5.419, "beta": 100.03}, "sites": [["Ag", "4i", 0.3011, 0, 0.8248], ["Ag", "4i", 0.4058, 0, 0.4241], ["Rh", "2a", 0, 0, 0], ["F", "2b", 0, 0.5, 0], ["F", "4i", 0.0678, 0, 0.3415], ["F", "4i", 0.109, 0, -0.1319], ["F", "4i", 0.2597, 0, 0.2732]], "relaxed_in": "r²SCAN", "before_relaxation": {"source": "a calculated one from the Alexandria database", "space_group": "C2/m", "cell": {"a": 16.477, "b": 3.973, "c": 6.767, "beta": 110.08}, "sites": [["Ag", "4i", 0.2885, 0, 0.7418], ["Ag", "4i", 0.4216, 0, 0.3192], ["Rh", "2a", 0, 0, 0], ["F", "2b", 0, 0.5, 0], ["F", "4i", 0.0077, 0, 0.3027], ["F", "4i", 0.1287, 0, 0.0644], ["F", "4i", 0.2979, 0, 0.3806]]}}, "values": {"formation_energy_eV_per_atom": -1.346, "energy_above_hull_meV_per_atom": 66, "cohesive_energy_eV_per_atom": 3.27, "band_gap_eV": 0.53, "gap_is_direct": false, "least_direct_gap_eV": 0.61, "density_g_per_cm3": 6.59, "volume_Å3_per_atom": 14.02, "magnetic_order": "none", "dimensions_of_bonding": 3, "is_polar": false, "nearest_neighbours_Å": {"Rh–F": 1.97, "Ag–F": 2.24}, "neighbours": {"Ag1": "6 F (2 at 2.24 and 4 at 2.62 to 2.95 Å, the nearest two 126° apart) and 1 Ag at 2.95 Å [4 more F at 3.08 to 3.12 Å]", "Ag2": "5 F (1 at 2.31, 2 at 2.37 and 2 at 2.54 Å) and 2 Ag at 2.94 and 2.95 Å [1 more F at 2.95 Å]", "Rh": "6 F (4 at 1.97 and 2 at 2.00 Å) [RhF₆ octahedron]", "F1": "2 Rh at 2.00 Å (180° apart)", "F2": "1 Rh at 1.97 Å and 2 Ag at 2.37 Å", "F3": "1 Rh at 1.97 Å and 4 Ag (2 at 2.54 and 2 at 2.82 Å)", "F4": "4 Ag (2 at 2.24, 1 at 2.31 and 1 at 2.62 Å)"}, "shortest_distances_of_other_pairs_Å": {"Ag–Rh": 3.56, "Rh–Rh": 4.0}, "lowest_mixture_of_other_formulas": [{"formula": "Ag3RhF6", "space_group": "P2_1/c", "share_of_atoms": 0.833, "formation_energy_eV_per_atom": -1.463, "structure_is_by_analogy": true}, {"formula": "AgF", "space_group": "P6_3/mmc", "share_of_atoms": 0.167, "formation_energy_eV_per_atom": -1.159, "structure_is_from": "our own calculations"}], "energy_above_that_mixture_meV_per_atom": 66}, "notes_on_the_results": {"notes": ["DFT reaches this structure both by itself and after a learned potential has taken the relaxation's first steps. No distortion of lower symmetry was looked for, except any that an order of spins or orbitals brings, so the crystal may be unstable against one.", "With a gap as narrow as this crystal's, r²SCAN can put the wrong valley lowest, as it does in Ge.", "The crystal's relaxation moved far from the starting structure.", "Through its 6 F, Ag1 shares a face with 1 Ag, edges with 6 Ag, and corners with 7 Ag (Ag–F–Ag 67 to 155°) and 2 Rh. Through its 5 F, Ag2 shares a face with 1 Ag, edges with 2 Ag, and corners with 5 Ag (Ag–F–Ag 67 to 155°) and 4 Rh. Through its 6 F, Rh shares corners with 12 Ag and 2 Rh (Rh–F–Rh 180°).", "The AgF in the mixture lies 20 meV per atom below a measured form, which is in space group Fm-3m (COD 9008598).", "No lower state came from starting with parallel or opposed spins.", "The band gap is indirect, from the zone-boundary point k = (1, 0, −0.5) to Γ. The least direct gap lies at the zone-boundary point k = (1, 0, −0.5). Here k is in the reciprocal axes of the conventional cell."]}, "run_times": {"relaxation_and_ground_state": ["The learned potential PET-MAD, first guess at the structure, which DFT may not use (12 atoms): 20 s on 4 vCPUs (AMD EPYC).", "r²SCAN single point, 7 runs (12 atoms): from 8 s (80 k-points, light settings) to 25 s (288 k-points) on 4 vCPUs (Intel Xeon), summing to 2.0 min.", "r²SCAN relaxation (12 atoms, 120 k-points, 7 steps): 11 s on 16 vCPUs (Intel Xeon).", "r²SCAN relaxation, 2 runs (12 atoms): 11 s (64 k-points, 2 steps) and 32 s (48 k-points, 12 steps) on 4 vCPUs (Intel Xeon).", "r²SCAN single point with band energies (12 atoms, 144 k-points, bands at 226 k-points): 12 s on 16 vCPUs (AMD EPYC).", "r²SCAN single point with band energies (12 atoms, 144 k-points, bands at 61 k-points): 21 s on 4 vCPUs (Intel Xeon).", "Together these used 20 vCPU-minutes."]}}